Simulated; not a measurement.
{"formula": "Tl2NpO4", "space_group": "I4/mmm", "property": "Mössbauer parameters", "of": {"nucleus": "237Np"}, "method": {"name": "r²SCAN", "program": "dft", "known_error": "In our tests its isomer shifts missed 6 measured ones by 6 mm/s on average, of a range of 92."}, "notes": ["The parameters are for atoms at rest. They are calculated with harder PAW data than usual. Velocities are for the γ ray of 59.54 keV. They are calculated without the U, on the structure and in the magnetic order that r²SCAN+U gave. The coupling is eQVzz, for the ground level's tabulated quadrupole moment Q of +3886 mb (Stone, IAEA, INDC(NDS)-0833, 2021).", "The isomer shift is against NpAl₂, from the density at the nucleus by a straight line that is fitted to the measured shifts of 6 sites. So few sites, of which only one is in a metal, make the known error itself unsure. The one of Np(VI) was missed by 16 mm/s when it was left out of the fit. We haven't compared this nucleus's calculated couplings with measured ones.", "Spin–orbit coupling is left out, which can move the gradients at and beside Tl and Np. In our tests it moved some heavy elements' by next to nothing, and Bi's in Bi₂Se₃ by over half.", "The gradients are those of the magnetic state, whose order, uneven filling of the orbitals or slight distortion can give a site a gradient or an asymmetry that the structure's symmetry forbids.", "The line was fitted to shifts from −57 to +35 mm/s, so one outside that range may be further off.", "The remaining notes are on the crystal's structure and ground state.", "The ground state's moments on neptunium are the spins alone, without the orbital moments that spin–orbit coupling brings. The real moments on neptunium, and their order, may be quite different, or they may vanish.", "With spin–orbit coupling a gap in r²SCAN+U is usually too narrow, so it needn't be nearer the real one than the gap without.", "r²SCAN+U can choose the wrong magnetic order, or give one to a crystal that really has none."], "caution": "The crystal's structure or ground state is in some doubt; see the notes after the results.", "structure": {"cell": {"a": 4.341, "c": 13.882}, "sites": [["Tl", "4e", 0, 0, 0.3501], ["Np", "2a", 0, 0, 0], ["O", "4c", 0, 0.5, 0], ["O", "4e", 0, 0, 0.1357]], "relaxed_in": "r²SCAN+U (U = 1 eV on Np)", "starting_structure": "a calculated one from the Alexandria database"}, "values": {"sites": {"Np": {"isomer_shift_mm_per_s": -59, "quadrupole_coupling_mm_per_s": null}}}, "ground_state": {"method": "r²SCAN+U", "program": "dft", "energy_above_hull_meV_per_atom": 0, "magnetic_order": "antiferromagnetic"}, "notes_on_the_results": {"notes": ["At Np the calculation gives a quadrupole coupling eQVzz of +111.33 mm/s, from Vzz = +56.9 along c (towards a neighbouring O) and η = 0.00, with Vzz in 10²¹ V/m².", "No quadrupole coupling is given as a value, since the f shell may be partly filled, and this calculation can't be relied on for which of its orbitals are filled.", "No hyperfine field is given, since at Np it usually comes mostly from the 5f electrons' orbital moment, which needs spin–orbit coupling.", "The remaining notes are on the crystal's structure and ground state.", "The electrons with a U may settle in several states, and this is the lowest that a search found in this cell."]}, "run_times": {"this_property": ["r²SCAN single point (14 atoms, 36 k-points, spin-polarised): 41 s on 4 vCPUs (Intel Xeon).", "r²SCAN single point (14 atoms, 144 k-points, spin-polarised): 35 s on 16 vCPUs (Intel Xeon).", "r²SCAN single point with electric field gradients (14 atoms, 144 k-points, spin-polarised, 800 eV cutoff): 80 s on 16 vCPUs (Intel Xeon).", "Together these used 33 vCPU-minutes."]}}